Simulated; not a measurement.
{"subject": "Diffusion of one H adatom on bare Si(100), with buckled dimers (p(2×2))", "series": ["Adatoms on bare Si(100), with buckled dimers (p(2×2)), in which the adatom changes", "H adatoms on bare faces of compounds and semiconductors, in which the substrate changes"], "substrate": "The cell has H₁₆Si₅₆ and one adatom, in 10.87 × 10.87 Å at 90°, and is 24.7 Å high. The slab was cut from the bulk crystal, with 7 atomic layers and an H-capped back. The lowest 2 layers and their H are held. Its lattice constants are r²SCAN+rVV10's. The p(2×2) buckling stands in for the real face's closely related c(4×2). The clean slab was relaxed in each semilocal method, also from one random shake, which found nothing lower by over 0.02 eV.", "method": {"r²SCAN+rVV10": "Plane-wave PAW in the DFT code, with a cutoff of 510 eV (the middle of a smooth one), 2 × 2 k-points shifted off Γ, Gaussian smearing of 0.01 eV extrapolated to zero, and a dipole correction. Spin is collinear, with a free moment. Each site and saddle is converged to 0.03 eV/Å on DFT's own forces, and each saddle's DFT curvature along its path is negative or nearly zero, unless a doubt says otherwise. Forces had an SCF tolerance of 1e-6 eV an atom, which is looser than the default. Each energy had the default, and the program's search for lower electronic states.", "rev-vdW-DF2": "Converged in the same way in the same cell, with a cutoff of 510 eV. r²SCAN+rVV10's points didn't give its barriers, so it had a search of its own, from those paths.", "PBEsol": "Converged in the same way in the same cell, with a cutoff of 510 eV. r²SCAN+rVV10's points didn't give its barriers, so it had a search of its own, from those paths.", "HSE06+D3(BJ)": "Single points on r²SCAN+rVV10's structures, at 510 eV, with the search for lower electronic states. D3 has its published weights, under which its coefficients can jump along a path, so the barriers are HSE06's without it. Only each route's highest saddle was repeated.", "search": "The learned potential PET-MAD-S v1.6.0 and then PET-OMat-S v1.0.0, corrected to this case's 207 r²SCAN+rVV10 points, proposed the structures. From 17 unlike places it found 27 sites and traced 205 paths between sites. Exchange with the surface's atoms isn't covered. Every energy here is DFT's, but which sites a saddle joins, and the stability of each point in other directions, rest on that corrected potential. Routes that stop at a minimum beneath the surface weren't sought.", "left_out": "The energies have no zero-point or thermal part, and no spin–orbit coupling. The cell is neutral, and the surface has no defects but those named."}, "known_errors": ["Against 87 measured barriers on flat faces, mostly of metals, r²SCAN+rVV10's median error is 26% (0.08 eV), more often too high than too low, which misses our mark of 20%. Between cases that share an adatom or a substrate and differ by over 0.1 eV, it has the right order in 169 of 186 pairs, with a mean error of 47% of the mean difference. The measurements have errors too, and those of different laboratories sometimes differ severalfold. Only 9 of them aren't on metals (Ge(001), Si(001), TiO2(110), graphene), and there the median error is 31% (0.09 eV), or 26% in PBEsol.", "Against 26 measured adsorption energies of metal atoms, nearly all on metals, r²SCAN+rVV10's median error is 26% (0.53 eV; always guessing the measured median gives 15%), and it binds too strongly in 21. That misses our mark of 10%.", "A harder search from other starts, begun on another potential, was made for 19 random cases of this sort (4 slower ones, on the less symmetric faces above all, had not ended, and may do worse). It changed 1 of 18 barriers by over 0.03 eV (+0.12 eV), and 3 more had a value in only one of the searches. Rearranged structures are only met by chance, and it met one over 0.1 eV below the usual search's lowest in 4 of those cases. In one its lowest site was 0.1 eV (3%) lower.", "Thicker or wider slabs of this sort weren't tried with an adatom."], "meanings": "An adsorption energy is from the clean slab and the free atom, and is negative where the atom binds. A barrier for hopping is the highest saddle on the lowest route that was found from the adatom's lowest site to a copy of it, less that site's energy. A structure counts as rearranged, and not as a site, if an atom of the slab has left its place, or if the adatom lies over 2 Å below where it would touch the slab from above (by covalent radii).", "doubts": ["Some of these results are doubtful; see the notes after them."], "energies_eV": {"barrier for hopping, in the easiest direction": {"r²SCAN+rVV10": 1.766, "rev-vdW-DF2": 1.663, "PBEsol": 1.573, "HSE06": 1.902}, "barrier for hopping, in any other direction": {"r²SCAN+rVV10": 1.979, "rev-vdW-DF2": 1.786, "PBEsol": 1.791, "HSE06": 2.013}, "adsorption energy": {"r²SCAN+rVV10": -3.29, "rev-vdW-DF2": -3.192, "PBEsol": -3.248, "HSE06+D3(BJ)": -3.157}}, "agreement_between_methods": ["The barrier for hopping spans 0.329 eV among these 4 methods, or 19% of their mean size.", "The adsorption energy spans 0.133 eV among these 4 methods, or 4% of their mean size.", "They agree on the sign of each energy that more than one of them gives."], "rates_per_second": {"about": "At 25, 100, 250 and 400 °C, for crossing one copy of that saddle from the site that its barrier counts from, by transition-state theory with no tunnelling or recrossing. Every method takes r²SCAN+rVV10's prefactors, which treat the adatom alone, on a held slab, as a quantum harmonic oscillator. The prefactors haven't been checked against measurements, and an error of 0.1 eV in a barrier changes a rate 49-fold at 25 °C and 5.6-fold at 400 °C.", "hopping, in the easiest direction": {"prefactor": "2.9e14, 1.6e14, 8.2e13, 6.0e13 (from vibrations of 17.9, 18.1 and 63.8 THz at the site, and 20.3 and 31.1 THz across the saddle)", "r²SCAN+rVV10": "4.0e-16, 2.2e-10, 8.0e-4, 3.6e0", "rev-vdW-DF2": "2.2e-14, 5.4e-9, 7.9e-3, 2.1e1", "PBEsol": "7.4e-13, 8.9e-8, 5.8e-2, 1.0e2", "HSE06": "2.0e-18, 3.2e-12, 3.9e-5, 3.4e-1", "fastest_over_slowest": "3.6e5, 2.8e4, 1.5e3, 2.9e2"}, "hopping, in any other direction": {"prefactor": "2.9e14, 1.6e14, 8.2e13, 6.0e13 (assumed to be that for hopping in the easiest direction, so these rates may be tenfold off or more)", "r²SCAN+rVV10": "1.0e-19, 2.9e-13, 7.1e-6, 9.1e-2", "rev-vdW-DF2": "1.9e-16, 1.2e-10, 5.1e-4, 2.5e0", "PBEsol": "1.5e-16, 1.0e-10, 4.6e-4, 2.3e0", "HSE06": "2.7e-20, 1.0e-13, 3.3e-6, 5.1e-2", "fastest_over_slowest": "6.9e3, 1.2e3, 1.5e2, 50"}}, "routes_in_r²SCAN+rVV10": {"barrier for hopping, in the easiest direction": "The route runs along the dimer rows. On the corrected potential the route has 5 moves, of 0.1, 3.8, 0.1, 3.8 and 0.1 Å, and advances by (5.4, 5.4) Å. A move of under 0.3 Å is the surface's own rearrangement, such as a dimer's flip.", "barrier for hopping, in any other direction": "The route runs across the dimer rows. On the corrected potential the route has 11 moves, of 0.0, 2.5, 0.1, 0.2, 0.7, 2.5, 0.1, 3.8, 0.1, 3.3 and 0.1 Å, and advances by (-5.4, 5.4) Å. A move of under 0.3 Å is the surface's own rearrangement, such as a dimer's flip."}, "sites_and_saddles_in_r²SCAN+rVV10": {"lowest site": {"nearest_neighbours_A": "1 Si at 1.49", "height_over_the_clean_slab's_outermost_atom_A": 1.13, "most_displaced_atom_of_the_slab": "Si, by 0.57 Å", "adatom's_Bader_charge_e": -0.66, "adatom's_Hirshfeld_moment_muB": 0.0, "cell's_moment_muB": 1.0, "highest_filled_and_lowest_empty_level_at_the_sampled_k_points_from_the_vacuum_eV": {"r²SCAN+rVV10": [-5.25, -4.67], "HSE06+D3(BJ)": [-5.41, -4.49]}, "atoms_around_the_adatom_A": "H 0.00 0.00 0.00; Si 0.34 -0.34 -1.41; Si 2.04 -2.04 -1.44; Si -1.43 -1.37 -2.59; Si 1.37 1.43 -2.59; Si 3.02 2.39 -1.16; Si -2.39 -3.02 -1.16"}, "saddle of the hop in the easiest direction": {"energy_over_the_lowest_site_eV": 1.766, "nearest_neighbours_A": "1 Si at 1.81, 1 Si at 2.03", "height_over_the_clean_slab's_outermost_atom_A": 0.85, "most_displaced_atom_of_the_slab": "Si, by 0.73 Å", "adatom's_Hirshfeld_moment_muB": 0.0, "cell's_moment_muB": 1.0, "highest_filled_and_lowest_empty_level_at_the_sampled_k_points_from_the_vacuum_eV": {"r²SCAN+rVV10": [-5.11, -4.66], "HSE06+D3(BJ)": [-5.22, -4.48]}, "adatom's_rough_share_of_the_motion_along_the_path": 0.86, "atoms_around_the_adatom_A": "H 0.00 0.00 0.00; Si 1.17 0.99 -0.97; Si -1.14 -1.33 -1.02; Si -0.32 0.19 -2.59; Si 0.41 -3.13 -1.22; Si 2.99 -0.40 -1.57; Si 2.26 -2.41 -2.43"}, "saddle of the hop in another direction": {"energy_over_the_lowest_site_eV": 1.979, "nearest_neighbours_A": "1 Si at 1.65", "height_over_the_clean_slab's_outermost_atom_A": 0.22, "most_displaced_atom_of_the_slab": "Si, by 1.06 Å, with its neighbours 1 Si at 2.27, 1 Si at 2.33, 1 Si at 2.35, 1 Si at 2.57 Å", "adatom's_Hirshfeld_moment_muB": 0.0, "cell's_moment_muB": 1.0, "highest_filled_and_lowest_empty_level_at_the_sampled_k_points_from_the_vacuum_eV": {"r²SCAN+rVV10": [-5.14, -4.67], "HSE06+D3(BJ)": [-5.28, -4.5]}, "adatom's_rough_share_of_the_motion_along_the_path": 0.5, "atoms_around_the_adatom_A": "H 0.00 0.00 0.00; Si 0.78 0.38 -1.40; Si 0.36 -1.77 -0.88; Si 2.97 0.96 -1.18; Si -1.68 -2.46 -1.69; Si -0.33 1.84 -2.93; Si 2.10 -3.23 -0.12; Si -1.80 3.21 -1.67; Si -3.42 2.22 -0.23"}, "other site 1": {"energy_over_the_lowest_site_eV": 0.092, "nearest_neighbours_A": "1 Si at 1.49", "height_over_the_clean_slab's_outermost_atom_A": 1.14, "most_displaced_atom_of_the_slab": "Si, by 0.85 Å", "adatom's_Bader_charge_e": -0.66, "adatom's_Hirshfeld_moment_muB": 0.0, "cell's_moment_muB": 1.0, "highest_filled_and_lowest_empty_level_at_the_sampled_k_points_from_the_vacuum_eV": {"r²SCAN+rVV10": [-5.1, -4.48]}, "atoms_around_the_adatom_A": "H 0.00 0.00 0.00; Si 0.33 -0.41 -1.39; Si 1.24 1.38 -2.63; Si 2.06 -2.06 -1.45; Si -1.47 -1.36 -2.59; Si -2.41 -3.02 -1.16"}}, "in_the_other_searches": {"rev-vdW-DF2": {"lowest site": {"nearest_neighbours_A": "1 Si at 1.50", "size_of_the_adatom's_moment_muB": 0.0}, "saddle of the easiest hop": {"nearest_neighbours_A": "1 Si at 1.82, 1 Si at 2.02", "size_of_the_adatom's_moment_muB": 0.0}}, "PBEsol": {"lowest site": {"nearest_neighbours_A": "1 Si at 1.50", "size_of_the_adatom's_moment_muB": 0.0}, "saddle of the easiest hop": {"nearest_neighbours_A": "1 Si at 1.87, 1 Si at 1.92", "size_of_the_adatom's_moment_muB": 0.0}}}, "clean_surface": {"band_edges_on_a_Γ_centred_2x2_mesh_from_the_vacuum_eV": {"r²SCAN+rVV10": [-5.36, -4.98], "HSE06+D3(BJ)": [-5.52, -4.79]}, "the_same_at_the_k_points_of_the_adatom's_runs,_which_can_miss_the_edges": {"r²SCAN+rVV10": [-5.35, -4.9], "HSE06+D3(BJ)": [-5.51, -4.7]}}, "free_atom": {"moment_muB": {"r²SCAN+rVV10": 1.0, "rev-vdW-DF2": 1.0, "PBEsol": 1.0, "HSE06+D3(BJ)": 1.0}}, "notes_on_the_results": {"doubts": ["The search in r²SCAN+rVV10, rev-vdW-DF2 and PBEsol stopped at its limit of paths or time, with rival routes untraced, so a barrier may be too high, and the direction that is called the easiest is only the easiest that was found.", "At the other site 1 an atom far from the adatom has moved by 0.9 Å, so its energy probably depends on the cell's size.", "For the lowest site, saddle of the hop in the easiest direction, saddle of the hop in another direction and clean slab, the program warned in HSE06+D3(BJ) that D3's coefficients switch near this geometry, which affects the adsorption energy."]}, "run_times": ["r²SCAN+rVV10 relaxation of a clean slab (72 atoms): 61 s on 16 vCPUs (AMD EPYC).", "search for sites and paths on the learned potential PET-MAD-S v1.6.0 (73 atoms): 779 s on 8 vCPUs (AMD EPYC).", "r²SCAN+rVV10 single points that steer the search in the DFT code, 58 runs (73 atoms): 19 to 125 s each on 16 vCPUs (AMD EPYC, Intel Xeon).", "search for sites and paths on the learned potential PET-OMat-S v1.0.0, corrected to the DFT points so far, 8 runs (73 atoms): 618 to 1,858 s each on 8 vCPUs (AMD EPYC, Intel Xeon).", "r²SCAN+rVV10 points that settle a minimum, and its search for lower states, in the DFT code, 5 runs (73 atoms): 114 to 249 s each on 16 vCPUs (AMD EPYC).", "r²SCAN+rVV10 points that settle a saddle, and its search for lower states, in the DFT code, 11 runs (73 atoms): 148 to 691 s each on 16 vCPUs (AMD EPYC).", "search for sites and paths on the learned potential PET-OMat-S v1.0.0, corrected to the DFT points so far, 22 runs (73 atoms): 1,740 to 4,607 s each on 16 vCPUs (AMD EPYC, Intel Xeon).", "r²SCAN+rVV10 single point of a clean slab, with the search for lower states, in the DFT code (72 atoms): 67 s on 16 vCPUs (AMD EPYC).", "r²SCAN+rVV10 states of a free atom in the DFT code (1 atoms): 43 s on 8 vCPUs (AMD EPYC).", "r²SCAN+rVV10 single point of a clean slab, for its band edges, in the DFT code (72 atoms): 7 s on one H100.", "r²SCAN+rVV10 single points for the adatom's vibrations in the DFT code, 2 runs (73 atoms): 81 to 88 s each on 16 vCPUs (AMD EPYC).", "rev-vdW-DF2 relaxation of a clean slab, 2 runs (72 atoms): 26 to 85 s each on 16 vCPUs (AMD EPYC).", "rev-vdW-DF2 single point of a clean slab, with the search for lower states, in the DFT code (72 atoms): 47 s on 16 vCPUs (AMD EPYC).", "rev-vdW-DF2 states of a free atom in the DFT code (1 atoms): 23 s on 8 vCPUs (AMD EPYC).", "rev-vdW-DF2 points that settle a saddle, and its search for lower states, in the DFT code, 24 runs (73 atoms): 122 to 781 s each on 16 vCPUs (AMD EPYC, AMD EPYC 9755, AMD EPYC 9R45, Intel Xeon, Intel Xeon 6975P-C).", "rev-vdW-DF2 points that settle a minimum, and its search for lower states, in the DFT code, 6 runs (73 atoms): 71 to 139 s each on 16 vCPUs (AMD EPYC, AMD EPYC 9R45).", "rev-vdW-DF2 single points that steer the search in the DFT code, 51 runs (73 atoms): 19 to 112 s each on 16 vCPUs (AMD EPYC, AMD EPYC 9755, AMD EPYC 9R45, Intel Xeon).", "PBEsol relaxation of a clean slab, 2 runs (72 atoms): 13 to 61 s each on 16 vCPUs (AMD EPYC).", "PBEsol single point of a clean slab, with the search for lower states, in the DFT code (72 atoms): 36 s on 16 vCPUs (AMD EPYC).", "PBEsol states of a free atom in the DFT code (1 atoms): 8 s on 8 vCPUs (AMD EPYC).", "PBEsol points that settle a saddle, and its search for lower states, in the DFT code, 14 runs (73 atoms): 58 to 322 s each on 16 vCPUs (AMD EPYC, AMD EPYC 9755, AMD EPYC 9R45, Intel Xeon).", "PBEsol points that settle a minimum, and its search for lower states, in the DFT code, 5 runs (73 atoms): 56 to 221 s each on 16 vCPUs (AMD EPYC, Intel Xeon).", "PBEsol single points that steer the search in the DFT code, 34 runs (73 atoms): 19 to 107 s each on 16 vCPUs (AMD EPYC, AMD EPYC 9755, AMD EPYC 9R45, Intel Xeon, Intel Xeon 6975P-C, Intel Xeon Platinum 8259CL).", "HSE06+D3(BJ) single point of a clean slab, with the search for lower states, in the DFT code (72 atoms): 26 s on one H100.", "HSE06+D3(BJ) states of a free atom in the DFT code (1 atoms): 17 s on 8 vCPUs (AMD EPYC).", "HSE06+D3(BJ) single point of a clean slab, for its band edges, in the DFT code (72 atoms): 10 s on one H100.", "HSE06+D3(BJ) single points, with the search for lower states, in the DFT code (73 atoms): 43 s on one H200."]}